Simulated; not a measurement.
{"formula": "C32H34", "space_group": "P-1", "property": "Bader charges", "method": {"name": "r²SCAN+rVV10, with Bader's analysis of the density", "program": "our DFT code", "known_error": "In our tests on over 100 crystals, our DFT code's and VASP's mean charges of an element differed by 0.01 e in the median, and by about 0.3 e at most, in perchlorates, where our DFT code's match a calculation with all the electrons."}, "notes": ["Sites are numbered by element in the order of the structure's list, and are given only where an element's atoms differ by 0.05 e or more.", "A Bader charge is not an oxidation state: in a salt it's usually smaller, and in an alloy it also counts how the atoms share the space.", "Our own script averages the atoms' charges, and gives any maximum of the density on a bond between two like atoms of a non-metal or metalloid to those atoms.", "The remaining notes are on the crystal's structure and ground state.", "In a crystal of molecules, the gap in r²SCAN+rVV10 was typically 35 to 45% narrower than by G₀W₀ in our tests."], "structure": {"cell": {"a": 6.036, "b": 8.764, "c": 10.576, "alpha": 97.09, "beta": 97.24, "gamma": 97.69}, "sites": [["C", "2i", 0.019, 0.0597, 0.2657], ["C", "2i", 0.0461, 0.9163, 0.304], ["C", "2i", 0.093, 0.5972, 0.6175], ["C", "2i", 0.0922, 0.6624, 0.8623], ["C", "2i", 0.1171, 0.1617, 0.6357], ["C", "2i", 0.1324, 0.4736, 0.4048], ["C", "2i", 0.1708, 0.8714, 0.7124], ["C", "2i", 0.1626, 0.5012, 0.8704], ["C", "2i", 0.1907, 0.7073, 0.7407], ["C", "2i", 0.2234, 0.5688, 0.5196], ["C", "2i", 0.2406, 0.7784, 0.9708], ["C", "2i", 0.3103, 0.0966, 0.6171], ["C", "2i", 0.3364, 0.953, 0.6549], ["C", "2i", 0.3979, 0.517, 0.8243], ["C", "2i", 0.4338, 0.6855, 0.7961], ["C", "2i", 0.4762, 0.7955, 0.9246], ["H", "2i", 0.0885, 0.3362, 0.1385], ["H", "2i", 0.0438, 0.4092, 0.8083], ["H", "2i", 0.0937, 0.2717, 0.6032], ["H", "2i", 0.1477, 0.1186, 0.2183], ["H", "2i", 0.1965, 0.866, 0.2874], ["H", "2i", 0.1692, 0.473, 0.9682], ["H", "2i", 0.1779, 0.8899, 0.9819], ["H", "2i", 0.2392, 0.456, 0.3308], ["H", "2i", 0.2431, 0.7343, 0.0631], ["H", "2i", 0.3993, 0.6218, 0.5324], ["H", "2i", 0.3965, 0.4341, 0.7381], ["H", "2i", 0.4411, 0.1571, 0.572], ["H", "2i", 0.3921, 0.2362, 0.0069], ["H", "2i", 0.4876, 0.9038, 0.6383], ["H", "2i", 0.4385, 0.2914, 0.2661], ["H", "2i", 0.4702, 0.0848, 0.0903], ["H", "2i", 0.4684, 0.5039, 0.1032]], "relaxed_in": "r²SCAN+rVV10", "starting_structure": "a measured one from the Crystallography Open Database"}, "values": {"mean_charges_e": {"C": -0.02, "H": 0.02}, "charges_of_unlike_sites_e": {"C1": -0.05, "C2": -0.04, "C3": -0.02, "C4": 0.02, "C5": -0.03, "C6": -0.05, "C7": -0.02, "C8": 0.0, "C9": 0.04, "C10": -0.05, "C11": 0.0, "C12": -0.04, "C13": -0.05, "C14": -0.01, "C15": 0.02, "C16": -0.01, "H1": 0.0, "H2": 0.01, "H3": 0.06, "H4": 0.03, "H5": 0.04, "H6": 0.0, "H7": 0.01, "H8": 0.04, "H9": 0.0, "H10": 0.04, "H11": 0.01, "H12": 0.03, "H13": 0.01, "H14": 0.03, "H15": -0.01, "H16": 0.01, "H17": 0.0}, "mean_basin_volumes_Å3": {"C": 9.6, "H": 6.6}}, "ground_state": {"method": "r²SCAN+rVV10", "program": "our DFT code", "energy_above_hull_meV_per_atom": 123, "magnetic_order": "none"}, "notes_on_the_results": {"notes": ["The basins leave out 2% of the cell, where the density is under 0.001 electrons per bohr³.", "The remaining notes are on the crystal's structure and ground state.", "Its volume ends 7% smaller than in the measured structure from which it began. The calculation leaves out thermal and zero-point expansion."]}, "run_times": {"this_property": ["Our DFT code, r²SCAN+rVV10 single point with Bader charges (66 atoms, 72 k-points): 32 s on 16 vCPUs (AMD EPYC)."]}}